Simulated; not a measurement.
{"formula": "Y4P3Te", "space_group": "P6_3/mmc", "property": "optical response and colour of a metal", "method": {"name": "r²SCAN", "program": "dft", "known_error": "In our tests on 21 metals, its reflectance near 633 nm missed the measured one by 4 percentage points in the median, but by 19 to 28 in copper, TiN and AuAl₂, and in an earlier test by 38 in VN."}, "notes": ["The spectrum is that of independent particles, without local fields or spin–orbit coupling. The free electrons' damping isn't calculated, but taken as 0.1 eV. The transitions between bands are smeared by 0.1 eV, and their lifetimes, which would smooth peaks and dips, are left out.", "A reflectance is a flat surface's at normal incidence, and the colour is that of its mirror reflection in daylight. They and ε are means over polarisations. The film is free-standing and has that mean ε, and the sunlight is AM1.5G. The sphere is far smaller than the wavelength, and a value for a range is a mean over photon energy.", "The lowest plasmon is taken as the first energy at which ε₁ rises through zero with an ε₂ under 2, or under 5 if that zero is sharp. The strongest peak of energy loss can lie far higher. Over 8 eV ε₁ often grazes zero, so the plasmon can be many eV wide, and another zero could have counted. Its energy hasn't been tested against measurement."], "caution": "Some of these results are doubtful; see the notes after them.", "structure": {"cell": {"a": 4.08, "c": 27.097}, "sites": [["Y", "4e", 0, 0, 0.1729], ["Y", "4f", "1/3", "2/3", 0.0576], ["P", "2a", 0, 0, 0], ["P", "4f", "1/3", "2/3", 0.6197], ["Te", "2c", "1/3", "2/3", 0.25]], "relaxed_in": "r²SCAN", "starting_structure": "a calculated one from the Alexandria database"}, "values": {"unscreened_plasma_energy_of_free_electrons_eV": 2.76, "least_unscreened_plasma_energy_over_polarisations_eV": 0.49, "polarisation_of_plasmon_and_onset": "across c", "lowest_plasmon_eV": 16.31, "interband_onset_eV": 0.53, "reflectance_percent": {"450 nm": 36, "550 nm": 31, "633 nm": 30, "650 nm": 29}, "permittivity_at_633_nm": {"ε1": 9.6, "ε2": 5.2}, "interband_ε2": {"0.5 eV": 2.4, "0.75 eV": 32, "1 eV": 15, "1.25 eV": 3.8, "1.5 eV": 1.1, "2 eV": 5.5, "3 eV": 9.9, "5 eV": 8.7}, "colour_CIELAB": {"L*": 63, "a*": -1, "b*": -6, "C*": 6}, "sunlight_absorbed_by_an_opaque_piece_percent": 63, "daylight_through_a_10_nm_film_percent": 50, "width_of_hyperbolic_range_eV": 0.32, "absorption_of_a_small_sphere_in_water_um2_per_um3": {"400 to 700 nm": 9.3, "700 to 1350 nm": 11}, "mean_interband_ε2_from_800_to_2500_nm": 13}, "ground_state": {"method": "r²SCAN", "program": "dft", "energy_above_hull_meV_per_atom": 0, "magnetic_order": "none"}, "notes_on_the_results": {"notes": ["The free electrons' plasma energy is 2.76 eV (3.4 across c and 0.5 along c). The plasmon is given for light polarised across c, where the crystal conducts best. That polarisation's ε₁ first rises through zero at 1.24 eV, but with an ε₂ of 3.1 that is too damped to count as a plasmon. With such a loss a zero counts only if its width is under a fifth of its energy, and this one's width is 0.32 eV. The lowest zero that is sharp, or has little loss, is the plasmon at 16.31 eV. By axis, the lowest plasmons are: none under 8 eV (a zero at 1.24 eV is too damped) across c and 1.52 eV along c.", "Up to 8 eV, the mean ε₂ of the transitions between bands has local peaks of 33 at 0.8 eV and 9.9 at 2.9 eV. For light polarised across c, the ε₂ of the transitions between bands first reaches 1 at 0.53 eV. A clear window, in which it stays under 1 just above the plasmon, is looked for only where the plasmon lies under 5 eV.", "Between 0.5 and 5 eV, a small sphere of it in water absorbs with its most prominent peak at 1.43 eV, where its cross-section for each volume is 24 μm² per μm³ and ε is −2.9 + 2.2i for the polarisation that absorbs most. By 5 eV that cross-section has risen further, to 40. The sphere's plasmon needs ε₁ near −3.5 and a small ε₂.", "From 0.3 eV, the lowest energy that is looked at, to 0.62 eV the crystal is hyperbolic: ε₁ is negative for one polarisation and positive for another, and in both larger in size than ε₂. The loss matters least at 0.44 eV, where ε is −40 + 13i across c and 48 + 1.4i along c. Its upper end is set by the negative ε₁, and just beyond it ε is −8.8 + 9.4i across c.", "Along the direction that has next to no free electrons, ε₁ is negative near 1.3 eV, just above a strong transition between bands. Local fields would move that resonance up, and its lifetime, which the smearing here gives no far tail, would weaken it. So a contrast, a colour or a hyperbolic range that rests on it is unreliable."]}, "run_times": {"this_property": ["r²SCAN single point with independent-particle optics (16 atoms, 242 k-points, 226 bands, k·p interpolation between the k-points): 3.0 min on 4 vCPUs (AMD EPYC)."]}}